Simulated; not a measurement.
{"formula": "Ti2FeIr2CuAl2", "space_group": "P-4m2", "property": "magnetic ground state among collinear orders", "method": {"name": "r²SCAN", "program": "dft", "known_error": "On metals of V to Ni other than oxides and halides in our tests, it told rightly whether a magnet has a net moment or is an antiferromagnet in 82 of 96, made strong magnets' net moments 14% too large on average, and gave moments to 13 of 22 that have no magnetic order. Its competing phases and elements may have used any of our builds. Put on one zero, their energies agreed within 0.13 meV per atom in nine of ten, but about one magnetic run in fifty ended in another state."}, "notes": ["The moments are spins alone, and a site's is that within a sphere whose radius is about 0.4 of its atom's shortest bond.", "A label such as Ir2 counts that element's sites, in the structure's order.", "The values with spin–orbit coupling rest on a further run, with no atom moved and the spins started along c. All the others leave it out.", "r²SCAN puts the magnetic metals Cr, Fe and Co too low in energy beside many of their compounds, so one that has been made can seem unstable, most of all where that element is among its competing phases.", "Plain r²SCAN's moments in the antiferromagnetic metals that we tested were about right where the measured ones are large, but 1 to 2 μB too high where those are about 2 μB or less. Plain r²SCAN also gives moments, small or large, to many metals that have no magnetic order."], "caution": "Some of these results are doubtful; see the notes after them.", "values": {"magnetic_order": "antiferromagnetic", "kind_of_order_is_decided_in_this_method": true, "net_moment_μB_per_formula_unit": 0.0, "site_moments_μB": {"Fe": [1.91, -1.91], "Ir2": [0.08, -0.08]}, "with_spin_orbit": {"sizes_of_spin_moments_μB": {"Fe": 1.77}}, "without_it_on_the_same_k_points": {"sizes_of_spin_moments_μB": {"Fe": 1.74}}, "list_of_orders": [{"order": "the ground state's order (spins opposed in all of the Fe–Fe pairs at 4.25 Å and none at 6.03 Å)", "energy_meV_per_magnetic_atom": -39}, {"order": "spins opposed in all of the Fe–Fe pairs at 4.25 Å and half at 6.03 Å", "energy_meV_per_magnetic_atom": -26}, {"order": "spins opposed in all of the Fe–Fe pairs at 4.25 Å and all at 6.03 Å", "energy_meV_per_magnetic_atom": -23}, {"order": "parallel spins (1.5 μB on Fe)", "energy_meV_per_magnetic_atom": 0}]}, "structure": {"cell": {"a": 4.251, "c": 6.061}, "sites": [["Ti", "2g", 0, 0.5, 0.2428], ["Fe", "1a", 0, 0, 0], ["Ir", "1b", 0.5, 0.5, 0], ["Ir", "1d", 0, 0, 0.5], ["Cu", "1c", 0.5, 0.5, 0.5], ["Al", "2g", 0, 0.5, 0.7508]], "relaxed_in": "r²SCAN", "starting_structure": "a calculated one from the Open Quantum Materials Database"}, "ground_state": {"method": "r²SCAN", "program": "dft", "energy_above_hull_meV_per_atom": 2}, "notes_on_the_results": {"notes": ["By their coarse meshes of k-points, the list's energies can be several meV off.", "Spins are opposed in all of the Fe–Fe pairs at 4.25 Å and in none at 6.01 Å. The spins form alternating (110) layers, 3.0 Å apart.", "This is the lowest state found from 12 collinear starts. The list's distances and energies, per Fe, are from rougher runs with fewer k-points, on the structure relaxed from parallel spins. With the two compared states relaxed and with the full k-points, this state lies 48 meV per Fe below parallel spins. The list leaves out further states, from +8.1 up."]}}